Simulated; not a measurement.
{"material": "amorphous Ti₀.₆Mg₀.₄O₁.₆ on GaN", "family": "amorphous insulators on GaN and silicon carbide", "design": {"channel": "GaN", "host": "Ti", "guest": "Mg", "share": 0.4, "nitrogen": 0}, "what": "one periodic stack of amorphous Ti₀.₆Mg₀.₄O₁.₆ and GaN(0001), with two interfaces", "formula": "Ga120Mg18Ti27H18N120O81", "method": "Quenched from the melt with the learned potential PET-MAD, and partly relaxed in r²SCAN with the channel's inner planes held. The barriers use this stack's line-up, HSE06 edges for the channel, and dielectric-dependent PBE0 edges for the vibrating glass. The channel is two mirrored halves, whose backs are capped with hydrogen and face each other across a gap.", "check_against_measurements": {"summary": "Barriers for holes were compared with 18 photoemission values from three groups, mostly of simple oxides on GaN. A change of insulator within one group's values was 0.63 eV off, against 1.03 eV for predicting no change, but among the metal oxides alone it was hardly better than predicting no change. Barriers for electrons failed the same check (1.6 eV off, no better than no change), and oxynitrides, the interface's own dipole and the other properties are unchecked.", "properties": {"barrier for holes": {"bar": "missed, with an error in a change of 0.63 eV, where 0.5 was allowed and predicting no change gives 1.03", "least_change_taken_as_resolved": "0.65 eV"}}, "failed": {"barrier for electrons": "an error in a change of 1.63 eV, against a bar of 0.50 and 1.60 for predicting no change"}}, "caveats": ["The hybrid's gaps of these glasses can miss those of real films by about 2 eV either way. Silica's is 9.9 eV against a measured 8.9 (Afanas'ev and Stesmans, 2000), and MgO's barriers on GaN are 2.3 eV for holes and 0.1 for electrons, against a measured 1.2 and 2.8 (Supardan and colleagues, 2019)."], "caution": "Some of these results are doubtful; see the notes after them.", "against_photoemission": "This very pair wasn't compared. In the check's TiO₂ on GaN, the insulator's conduction edge over the channel's valence edge is 0.53 eV above one group's measured value, and the barrier for holes is 0.34 eV above one group's measured value. This design may miss by another amount.", "quench_ps": 13.8, "barriers_ev": {"electrons": 0.473, "holes": 1.554}, "r2scan_gap_at_one_k_point_ev": 1.792, "largest_force_left_ev_angstrom": 0.13, "structure_from_learned_potential": {"lattice_angstrom": [[9.567, 5.524, 0.0], [-9.567, 5.524, 0.0], [0.0, 0.0, 45.89]], "sites_fractional": [["Ga", 0.0, 0.5022, 0.611], ["Ga", 0.1708, 0.8345, 0.6124], ["Ga", 0.9992, 0.9957, 0.6123], ["Ga", 0.1576, 0.3236, 0.6119], ["Ga", 0.3279, 0.6643, 0.6133], ["Ga", 0.33, 0.1623, 0.6112], ["Ga", 0.4985, 0.5006, 0.6108], ["Ga", 0.6675, 0.835, 0.6097], ["Ga", 0.5005, 0.0, 0.6101], ["Ga", 0.6623, 0.3327, 0.6096], ["Ga", 0.8317, 0.6646, 0.6104], ["Ga", 0.8314, 0.1677, 0.6086], ["N", 0.1673, 0.6678, 0.5972], ["N", 0.3338, 0.9984, 0.5966], ["N", 0.164, 0.1615, 0.5972], ["N", 0.3266, 0.4953, 0.5992], ["N", 0.4958, 0.8297, 0.5975], ["N", 0.4934, 0.3318, 0.597], ["N", 0.6663, 0.6673, 0.5966], ["N", 0.8362, 0.0007, 0.5969], ["N", 0.663, 0.1677, 0.5959], ["N", 0.8323, 0.4986, 0.597], ["N", 0.0015, 0.8305, 0.5981], ["N", 0.9985, 0.3353, 0.5972], ["Ga", 0.1674, 0.6676, 0.5551], ["Ga", 0.333, 0.9997, 0.5547], ["Ga", 0.1664, 0.1659, 0.555], ["Ga", 0.3321, 0.4996, 0.5557], ["Ga", 0.4986, 0.8323, 0.555], ["Ga", 0.4985, 0.3328, 0.5547], ["Ga", 0.6668, 0.6668, 0.5544], ["Ga", 0.8344, 0.9998, 0.5545], ["Ga", 0.6655, 0.1666, 0.554], ["Ga", 0.8336, 0.4999, 0.5546], ["Ga", 0.0008, 0.8332, 0.5553], ["Ga", 0.0005, 0.3344, 0.5547], ["N", 0.0, 0.5, 0.5409], ["N", 0.1667, 0.8333, 0.5409], ["N", 0.0, 0.0, 0.5409], ["N", 0.1667, 0.3333, 0.5409], ["N", 0.3333, 0.6667, 0.5409], ["N", 0.3333, 0.1667, 0.5409], ["N", 0.5, 0.5, 0.5409], ["N", 0.6667, 0.8333, 0.5409], ["N", 0.5, 0.0, 0.5409], ["N", 0.6667, 0.3333, 0.5409], ["N", 0.8333, 0.6667, 0.5409], ["N", 0.8333, 0.1667, 0.5409], ["Ga", 0.0, 0.5, 0.4982], ["Ga", 0.1667, 0.8333, 0.4982], ["Ga", 0.0, 0.0, 0.4982], ["Ga", 0.1667, 0.3333, 0.4982], ["Ga", 0.3333, 0.6667, 0.4982], ["Ga", 0.3333, 0.1667, 0.4982], ["Ga", 0.5, 0.5, 0.4982], ["Ga", 0.6667, 0.8333, 0.4982], ["Ga", 0.5, 0.0, 0.4982], ["Ga", 0.6667, 0.3333, 0.4982], ["Ga", 0.8333, 0.6667, 0.4982], ["Ga", 0.8333, 0.1667, 0.4982], ["N", 0.1667, 0.6667, 0.4843], ["N", 0.3333, 1.0, 0.4843], ["N", 0.1667, 0.1667, 0.4843], ["N", 0.3333, 0.5, 0.4843], ["N", 0.5, 0.8333, 0.4843], ["N", 0.5, 0.3333, 0.4843], ["N", 0.6667, 0.6667, 0.4843], ["N", 0.8333, 1.0, 0.4843], ["N", 0.6667, 0.1667, 0.4843], ["N", 0.8333, 0.5, 0.4843], ["N", 0.0, 0.8333, 0.4843], ["N", 1.0, 0.3333, 0.4843], ["Ga", 0.1667, 0.6667, 0.4416], ["Ga", 0.3333, 1.0, 0.4416], ["Ga", 0.1667, 0.1667, 0.4416], ["Ga", 0.3333, 0.5, 0.4416], ["Ga", 0.5, 0.8333, 0.4416], ["Ga", 0.5, 0.3333, 0.4416], ["Ga", 0.6667, 0.6667, 0.4416], ["Ga", 0.8333, 1.0, 0.4416], ["Ga", 0.6667, 0.1667, 0.4416], ["Ga", 0.8333, 0.5, 0.4416], ["Ga", 0.0, 0.8333, 0.4416], ["Ga", 1.0, 0.3333, 0.4416], ["N", 0.0, 0.5, 0.4277], ["N", 0.1667, 0.8333, 0.4277], ["N", 0.0, 0.0, 0.4277], ["N", 0.1667, 0.3333, 0.4277], ["N", 0.3333, 0.6667, 0.4277], ["N", 0.3333, 0.1667, 0.4277], ["N", 0.5, 0.5, 0.4277], ["N", 0.6667, 0.8333, 0.4277], ["N", 0.5, 0.0, 0.4277], ["N", 0.6667, 0.3333, 0.4277], ["N", 0.8333, 0.6667, 0.4277], ["N", 0.8333, 0.1667, 0.4277], ["Ga", 0.0, 0.5, 0.385], ["Ga", 0.1667, 0.8333, 0.385], ["Ga", 0.0, 0.0, 0.385], ["Ga", 0.1667, 0.3333, 0.385], ["Ga", 0.3333, 0.6667, 0.385], ["Ga", 0.3333, 0.1667, 0.385], ["Ga", 0.5, 0.5, 0.385], ["Ga", 0.6667, 0.8333, 0.385], ["Ga", 0.5, 0.0, 0.385], ["Ga", 0.6667, 0.3333, 0.385], ["Ga", 0.8333, 0.6667, 0.385], ["Ga", 0.8333, 0.1667, 0.385], ["N", 0.1667, 0.6667, 0.3711], ["N", 0.3333, 1.0, 0.3711], ["N", 0.1667, 0.1667, 0.3711], ["N", 0.3333, 0.5, 0.3711], ["N", 0.5, 0.8333, 0.3711], ["N", 0.5, 0.3333, 0.3711], ["N", 0.6667, 0.6667, 0.3711], ["N", 0.8333, 1.0, 0.3711], ["N", 0.6667, 0.1667, 0.3711], ["N", 0.8333, 0.5, 0.3711], ["N", 0.0, 0.8333, 0.3711], ["N", 1.0, 0.3333, 0.3711], ["H", 0.3333, 1.0, 0.3489], ["H", 0.1667, 0.1667, 0.3489], ["H", 0.3333, 0.5, 0.3489], ["H", 0.5, 0.8333, 0.3489], ["H", 0.6667, 0.6667, 0.3489], ["H", 0.6667, 0.1667, 0.3489], ["H", 0.8333, 0.5, 0.3489], ["H", 0.0, 0.8333, 0.3489], ["H", 1.0, 0.3333, 0.3489], ["Ga", 0.9948, 0.4955, 0.0002], ["Ga", 0.1693, 0.833, 0.9999], ["Ga", 0.0018, 0.0037, 0.9989], ["Ga", 0.1683, 0.3362, 0.9973], ["Ga", 0.3335, 0.6683, 0.0074], ["Ga", 0.3341, 0.1683, 0.0004], ["Ga", 0.5015, 0.5014, 0.0008], ["Ga", 0.6709, 0.8343, 0.9976], ["Ga", 0.5041, 0.0058, 0.9994], ["Ga", 0.6653, 0.3374, 0.9997], ["Ga", 0.8345, 0.6664, 0.9975], ["Ga", 0.832, 0.1667, 0.9999], ["N", 0.1641, 0.6637, 0.0148], ["N", 0.3346, 1.0, 0.0139], ["N", 0.1688, 0.1707, 0.0135], ["N", 0.3336, 0.5011, 0.0141], ["N", 0.5025, 0.8358, 0.0132], ["N", 0.4997, 0.3346, 0.015], ["N", 0.6679, 0.668, 0.0134], ["N", 0.8322, 0.9996, 0.0142], ["N", 0.667, 0.1714, 0.0143], ["N", 0.8322, 0.5012, 0.0141], ["N", 0.0027, 0.8345, 0.0129], ["N", 0.0014, 0.3341, 0.0139], ["Ga", 0.1645, 0.6662, 0.0574], ["Ga", 0.3338, 0.0003, 0.0562], ["Ga", 0.1664, 0.1668, 0.0559], ["Ga", 0.3327, 0.4976, 0.0571], ["Ga", 0.5031, 0.8359, 0.0567], ["Ga", 0.5002, 0.333, 0.0567], ["Ga", 0.6676, 0.6673, 0.0558], ["Ga", 0.8333, 1.0, 0.0561], ["Ga", 0.6674, 0.1682, 0.0563], ["Ga", 0.8326, 0.5003, 0.0562], ["Ga", 0.9998, 0.8335, 0.0556], ["Ga", 0.0003, 0.3332, 0.056], ["N", 0.0, 0.5, 0.0705], ["N", 0.1667, 0.8333, 0.0705], ["N", 0.0, 0.0, 0.0705], ["N", 0.1667, 0.3333, 0.0705], ["N", 0.3333, 0.6667, 0.0705], ["N", 0.3333, 0.1667, 0.0705], ["N", 0.5, 0.5, 0.0705], ["N", 0.6667, 0.8333, 0.0705], ["N", 0.5, 0.0, 0.0705], ["N", 0.6667, 0.3333, 0.0705], ["N", 0.8333, 0.6667, 0.0705], ["N", 0.8333, 0.1667, 0.0705], ["Ga", 0.0, 0.5, 0.1132], ["Ga", 0.1667, 0.8333, 0.1132], ["Ga", 0.0, 0.0, 0.1132], ["Ga", 0.1667, 0.3333, 0.1132], ["Ga", 0.3333, 0.6667, 0.1132], ["Ga", 0.3333, 0.1667, 0.1132], ["Ga", 0.5, 0.5, 0.1132], ["Ga", 0.6667, 0.8333, 0.1132], ["Ga", 0.5, 0.0, 0.1132], ["Ga", 0.6667, 0.3333, 0.1132], ["Ga", 0.8333, 0.6667, 0.1132], ["Ga", 0.8333, 0.1667, 0.1132], ["N", 0.1667, 0.6667, 0.1271], ["N", 0.3333, 1.0, 0.1271], ["N", 0.1667, 0.1667, 0.1271], ["N", 0.3333, 0.5, 0.1271], ["N", 0.5, 0.8333, 0.1271], ["N", 0.5, 0.3333, 0.1271], ["N", 0.6667, 0.6667, 0.1271], ["N", 0.8333, 1.0, 0.1271], ["N", 0.6667, 0.1667, 0.1271], ["N", 0.8333, 0.5, 0.1271], ["N", 0.0, 0.8333, 0.1271], ["N", 1.0, 0.3333, 0.1271], ["Ga", 0.1667, 0.6667, 0.1698], ["Ga", 0.3333, 1.0, 0.1698], ["Ga", 0.1667, 0.1667, 0.1698], ["Ga", 0.3333, 0.5, 0.1698], ["Ga", 0.5, 0.8333, 0.1698], ["Ga", 0.5, 0.3333, 0.1698], ["Ga", 0.6667, 0.6667, 0.1698], ["Ga", 0.8333, 1.0, 0.1698], ["Ga", 0.6667, 0.1667, 0.1698], ["Ga", 0.8333, 0.5, 0.1698], ["Ga", 0.0, 0.8333, 0.1698], ["Ga", 1.0, 0.3333, 0.1698], ["N", 0.0, 0.5, 0.1837], ["N", 0.1667, 0.8333, 0.1837], ["N", 0.0, 0.0, 0.1837], ["N", 0.1667, 0.3333, 0.1837], ["N", 0.3333, 0.6667, 0.1837], ["N", 0.3333, 0.1667, 0.1837], ["N", 0.5, 0.5, 0.1837], ["N", 0.6667, 0.8333, 0.1837], ["N", 0.5, 0.0, 0.1837], ["N", 0.6667, 0.3333, 0.1837], ["N", 0.8333, 0.6667, 0.1837], ["N", 0.8333, 0.1667, 0.1837], ["Ga", 0.0, 0.5, 0.2264], ["Ga", 0.1667, 0.8333, 0.2264], ["Ga", 0.0, 0.0, 0.2264], ["Ga", 0.1667, 0.3333, 0.2264], ["Ga", 0.3333, 0.6667, 0.2264], ["Ga", 0.3333, 0.1667, 0.2264], ["Ga", 0.5, 0.5, 0.2264], ["Ga", 0.6667, 0.8333, 0.2264], ["Ga", 0.5, 0.0, 0.2264], ["Ga", 0.6667, 0.3333, 0.2264], ["Ga", 0.8333, 0.6667, 0.2264], ["Ga", 0.8333, 0.1667, 0.2264], ["N", 0.1667, 0.6667, 0.2403], ["N", 0.3333, 1.0, 0.2403], ["N", 0.1667, 0.1667, 0.2403], ["N", 0.3333, 0.5, 0.2403], ["N", 0.5, 0.8333, 0.2403], ["N", 0.5, 0.3333, 0.2403], ["N", 0.6667, 0.6667, 0.2403], ["N", 0.8333, 1.0, 0.2403], ["N", 0.6667, 0.1667, 0.2403], ["N", 0.8333, 0.5, 0.2403], ["N", 0.0, 0.8333, 0.2403], ["N", 1.0, 0.3333, 0.2403], ["H", 0.3333, 1.0, 0.2626], ["H", 0.1667, 0.1667, 0.2626], ["H", 0.3333, 0.5, 0.2626], ["H", 0.5, 0.8333, 0.2626], ["H", 0.6667, 0.6667, 0.2626], ["H", 0.6667, 0.1667, 0.2626], ["H", 0.8333, 0.5, 0.2626], ["H", 0.0, 0.8333, 0.2626], ["H", 1.0, 0.3333, 0.2626], ["Ti", 0.6548, 0.4987, 0.6698], ["O", 0.6447, 0.0909, 0.7047], ["O", 0.0213, 0.2434, 0.9019], ["O", 0.3252, 0.4484, 0.7483], ["Ti", 0.4828, 0.891, 0.7252], ["O", 0.3432, 0.8819, 0.7031], ["O", 0.4285, 0.0715, 0.8552], ["O", 0.3616, 0.1682, 0.9607], ["O", 0.9998, 0.6837, 0.9107], ["O", 0.2106, 0.2551, 0.7003], ["Ti", 0.4917, 0.4678, 0.8836], ["Mg", 0.9214, 0.5053, 0.7171], ["O", 0.4131, 0.9809, 0.8032], ["O", 0.1025, 0.7647, 0.8093], ["Ti", 0.5387, 0.0502, 0.8857], ["O", 0.9862, 0.5212, 0.9605], ["Mg", 0.8263, 0.3019, 0.7827], ["O", 0.1147, 0.5476, 0.7082], ["Mg", 0.1932, 0.5159, 0.7421], ["O", 0.6565, 0.3506, 0.9588], ["O", 0.041, 0.9672, 0.7059], ["O", 0.4567, 0.1773, 0.6991], ["O", 0.6153, 0.4716, 0.9107], ["Mg", 0.4992, 0.6818, 0.6702], ["O", 0.2939, 0.1276, 0.8049], ["Mg", 0.2502, 0.9663, 0.8316], ["O", 0.5695, 0.9389, 0.8448], ["O", 0.2089, 0.5945, 0.9193], ["O", 0.1636, 0.3027, 0.8203], ["O", 0.1591, 0.3405, 0.9583], ["Ti", 0.3551, 0.3316, 0.7245], ["O", 0.645, 0.3652, 0.6483], ["Mg", 0.8454, 0.8401, 0.9426], ["O", 0.7236, 0.4274, 0.7036], ["Ti", 0.6245, 0.4459, 0.7884], ["Ti", 0.3399, 0.0467, 0.7697], ["O", 0.388, 0.7152, 0.7477], ["O", 0.9922, 0.1414, 0.7444], ["O", 0.0209, 0.4781, 0.8341], ["Ti", 0.0536, 0.8605, 0.8919], ["O", 0.7831, 0.1463, 0.6468], ["O", 0.5236, 0.5336, 0.6507], ["O", 0.1835, 0.9053, 0.758], ["Mg", 0.5975, 0.9228, 0.9363], ["O", 0.9282, 0.91, 0.9021], ["O", 0.3176, 0.6576, 0.6546], ["Ti", 0.8506, 0.2372, 0.8886], ["O", 0.8342, 0.6722, 0.9582], ["O", 0.645, 0.3008, 0.8036], ["O", 0.0111, 0.7002, 0.6938], ["Ti", 0.5799, 0.1298, 0.8262], ["O", 0.8549, 0.5846, 0.7495], ["Mg", 0.4097, 0.8047, 0.8177], ["O", 0.7106, 0.0833, 0.9074], ["O", 0.4936, 0.073, 0.7482], ["Ti", 0.1087, 0.6585, 0.9376], ["O", 0.8341, 0.3604, 0.9091], ["Ti", 0.1324, 0.4448, 0.8093], ["Ti", 0.8228, 0.1181, 0.7302], ["Mg", 0.3368, 0.6973, 0.8877], ["O", 0.9403, 0.8903, 0.765], ["O", 0.2517, 0.747, 0.853], ["O", 0.5184, 0.471, 0.7052], ["O", 0.4574, 0.88, 0.9039], ["Ti", 0.4789, 0.3369, 0.9406], ["O", 0.8719, 0.1025, 0.8561], ["Ti", 0.7449, 0.9946, 0.8307], ["O", 0.2029, 0.8387, 0.653], ["O", 0.8263, 0.1723, 0.9606], ["O", 0.8697, 0.0788, 0.6921], ["O", 0.8181, 0.6573, 0.651], ["Mg", 0.8025, 0.5154, 0.9319], ["O", 0.6558, 0.8509, 0.6493], ["Mg", 0.3292, 0.1415, 0.8853], ["O", 0.349, 0.3095, 0.9097], ["Ti", 0.453, 0.6307, 0.7734], ["O", 0.9505, 0.7223, 0.8573], ["O", 0.7381, 0.1222, 0.8055], ["O", 0.9907, 0.9629, 0.6529], ["Ti", 0.071, 0.6629, 0.8408], ["O", 0.1408, 0.0173, 0.8615], ["O", 0.807, 0.2793, 0.7402], ["Mg", 0.3516, 0.0004, 0.9412], ["O", 0.4688, 0.4639, 0.9617], ["Mg", 0.2307, 0.4186, 0.9198], ["O", 0.2118, 0.8167, 0.9611], ["O", 0.5038, 0.0076, 0.6515], ["Mg", 0.9945, 0.7496, 0.7731], ["O", 0.0917, 0.2467, 0.6487], ["O", 0.6727, 0.8305, 0.9577], ["O", 0.7018, 0.9653, 0.7487], ["Mg", 0.9908, 0.1766, 0.9446], ["O", 0.6924, 0.2015, 0.8595], ["O", 0.0284, 0.5357, 0.6505], ["Ti", 0.1591, 0.6564, 0.674], ["O", 0.5774, 0.3665, 0.7514], ["O", 0.3894, 0.5506, 0.8885], ["Mg", 0.0145, 0.0868, 0.8774], ["Mg", 0.7474, 0.842, 0.7738], ["O", 0.6256, 0.6307, 0.7605], ["O", 0.5233, 0.0188, 0.9597], ["Ti", 0.6043, 0.2281, 0.7212], ["Ti", 0.0742, 0.0311, 0.7434], ["O", 0.9909, 0.0118, 0.9599], ["Ti", 0.9337, 0.7948, 0.6817], ["O", 0.0416, 0.42, 0.7756], ["O", 0.5003, 0.1526, 0.9108], ["O", 0.4017, 0.3141, 0.8554], ["Ti", 0.0514, 0.1269, 0.6774], ["O", 0.3037, 0.5961, 0.8026], ["O", 0.7808, 0.6005, 0.8058], ["O", 0.5592, 0.7827, 0.7946], ["O", 0.3098, 0.1176, 0.6502], ["O", 0.8008, 0.863, 0.8211], ["Ti", 0.79, 0.703, 0.8377], ["Ti", 0.6947, 0.5608, 0.7305], ["Ti", 0.6842, 0.0087, 0.6702], ["O", 0.5557, 0.8295, 0.699], ["O", 0.219, 0.959, 0.9091], ["O", 0.4641, 0.439, 0.8003], ["O", 0.6359, 0.6038, 0.8573], ["Ti", 0.3207, 0.2884, 0.8203], ["Mg", 0.6887, 0.2062, 0.9411], ["O", 0.2793, 0.1655, 0.749], ["Ti", 0.3619, 0.0133, 0.6713], ["O", 0.7656, 0.6991, 0.7021]]}, "structure_after_r2scan": {"lattice_angstrom": [[9.567, 5.524, 0.0], [-9.567, 5.524, 0.0], [0.0, 0.0, 45.89]], "sites_fractional": [["Ga", 0.0012, 0.5019, 0.6112], ["Ga", 0.172, 0.8338, 0.6125], ["Ga", 0.0, 0.995, 0.6124], ["Ga", 0.1584, 0.3226, 0.6122], ["Ga", 0.3291, 0.6639, 0.6132], ["Ga", 0.3312, 0.1615, 0.6116], ["Ga", 0.4998, 0.5001, 0.6112], ["Ga", 0.6688, 0.8353, 0.6097], ["Ga", 0.5013, 0.9995, 0.6104], ["Ga", 0.6635, 0.3326, 0.6098], ["Ga", 0.8327, 0.6643, 0.6108], ["Ga", 0.8322, 0.1674, 0.6091], ["N", 0.1683, 0.6674, 0.5972], ["N", 0.3348, 0.998, 0.5968], ["N", 0.165, 0.1608, 0.5974], ["N", 0.3277, 0.4947, 0.5994], ["N", 0.4971, 0.8297, 0.5975], ["N", 0.4946, 0.3316, 0.5973], ["N", 0.6675, 0.6672, 0.5968], ["N", 0.8375, 0.001, 0.5971], ["N", 0.6639, 0.1673, 0.5962], ["N", 0.8334, 0.4985, 0.5972], ["N", 0.0024, 0.83, 0.5983], ["N", 0.9995, 0.3347, 0.5974], ["Ga", 0.1675, 0.6674, 0.5551], ["Ga", 0.3333, 0.9996, 0.5548], ["Ga", 0.1665, 0.1658, 0.5551], ["Ga", 0.3322, 0.4994, 0.5558], ["Ga", 0.4988, 0.8325, 0.555], ["Ga", 0.4986, 0.3328, 0.5549], ["Ga", 0.6669, 0.6667, 0.5546], ["Ga", 0.8346, 0.0, 0.5547], ["Ga", 0.6658, 0.1667, 0.5542], ["Ga", 0.8338, 0.5, 0.5548], ["Ga", 0.0009, 0.8332, 0.5554], ["Ga", 0.0005, 0.3342, 0.5549], ["N", 0.0, 0.5, 0.5409], ["N", 0.1667, 0.8333, 0.5409], ["N", 0.0, 0.0, 0.5409], ["N", 0.1667, 0.3333, 0.5409], ["N", 0.3333, 0.6667, 0.5409], ["N", 0.3333, 0.1667, 0.5409], ["N", 0.5, 0.5, 0.5409], ["N", 0.6667, 0.8333, 0.5409], ["N", 0.5, 0.0, 0.5409], ["N", 0.6667, 0.3333, 0.5409], ["N", 0.8333, 0.6667, 0.5409], ["N", 0.8333, 0.1667, 0.5409], ["Ga", 0.0, 0.5, 0.4982], ["Ga", 0.1667, 0.8333, 0.4982], ["Ga", 0.0, 0.0, 0.4982], ["Ga", 0.1667, 0.3333, 0.4982], ["Ga", 0.3333, 0.6667, 0.4982], ["Ga", 0.3333, 0.1667, 0.4982], ["Ga", 0.5, 0.5, 0.4982], ["Ga", 0.6667, 0.8333, 0.4982], ["Ga", 0.5, 0.0, 0.4982], ["Ga", 0.6667, 0.3333, 0.4982], ["Ga", 0.8333, 0.6667, 0.4982], ["Ga", 0.8333, 0.1667, 0.4982], ["N", 0.1667, 0.6667, 0.4843], ["N", 0.3333, 1.0, 0.4843], ["N", 0.1667, 0.1667, 0.4843], ["N", 0.3333, 0.5, 0.4843], ["N", 0.5, 0.8333, 0.4843], ["N", 0.5, 0.3333, 0.4843], ["N", 0.6667, 0.6667, 0.4843], ["N", 0.8333, 1.0, 0.4843], ["N", 0.6667, 0.1667, 0.4843], ["N", 0.8333, 0.5, 0.4843], ["N", 0.0, 0.8333, 0.4843], ["N", 1.0, 0.3333, 0.4843], ["Ga", 0.1667, 0.6667, 0.4416], ["Ga", 0.3333, 1.0, 0.4416], ["Ga", 0.1667, 0.1667, 0.4416], ["Ga", 0.3333, 0.5, 0.4416], ["Ga", 0.5, 0.8333, 0.4416], ["Ga", 0.5, 0.3333, 0.4416], ["Ga", 0.6667, 0.6667, 0.4416], ["Ga", 0.8333, 1.0, 0.4416], ["Ga", 0.6667, 0.1667, 0.4416], ["Ga", 0.8333, 0.5, 0.4416], ["Ga", 0.0, 0.8333, 0.4416], ["Ga", 1.0, 0.3333, 0.4416], ["N", 0.0, 0.5, 0.4277], ["N", 0.1667, 0.8333, 0.4277], ["N", 0.0, 0.0, 0.4277], ["N", 0.1667, 0.3333, 0.4277], ["N", 0.3333, 0.6667, 0.4277], ["N", 0.3333, 0.1667, 0.4277], ["N", 0.5, 0.5, 0.4277], ["N", 0.6667, 0.8333, 0.4277], ["N", 0.5, 0.0, 0.4277], ["N", 0.6667, 0.3333, 0.4277], ["N", 0.8333, 0.6667, 0.4277], ["N", 0.8333, 0.1667, 0.4277], ["Ga", 0.0, 0.5, 0.385], ["Ga", 0.1667, 0.8333, 0.385], ["Ga", 0.0, 0.0, 0.385], ["Ga", 0.1667, 0.3333, 0.385], ["Ga", 0.3333, 0.6667, 0.385], ["Ga", 0.3333, 0.1667, 0.385], ["Ga", 0.5, 0.5, 0.385], ["Ga", 0.6667, 0.8333, 0.385], ["Ga", 0.5, 0.0, 0.385], ["Ga", 0.6667, 0.3333, 0.385], ["Ga", 0.8333, 0.6667, 0.385], ["Ga", 0.8333, 0.1667, 0.385], ["N", 0.1667, 0.6667, 0.3711], ["N", 0.3333, 1.0, 0.3711], ["N", 0.1667, 0.1667, 0.3711], ["N", 0.3333, 0.5, 0.3711], ["N", 0.5, 0.8333, 0.3711], ["N", 0.5, 0.3333, 0.3711], ["N", 0.6667, 0.6667, 0.3711], ["N", 0.8333, 1.0, 0.3711], ["N", 0.6667, 0.1667, 0.3711], ["N", 0.8333, 0.5, 0.3711], ["N", 0.0, 0.8333, 0.3711], ["N", 1.0, 0.3333, 0.3711], ["H", 0.3333, 1.0, 0.3489], ["H", 0.1667, 0.1667, 0.3489], ["H", 0.3333, 0.5, 0.3489], ["H", 0.5, 0.8333, 0.3489], ["H", 0.6667, 0.6667, 0.3489], ["H", 0.6667, 0.1667, 0.3489], ["H", 0.8333, 0.5, 0.3489], ["H", 0.0, 0.8333, 0.3489], ["H", 1.0, 0.3333, 0.3489], ["Ga", 0.9957, 0.4962, 0.0006], ["Ga", 0.17, 0.8344, 0.0006], ["Ga", 0.0011, 0.004, 0.9986], ["Ga", 0.1672, 0.3353, 0.9987], ["Ga", 0.3338, 0.6691, 0.0077], ["Ga", 0.3348, 0.169, 0.0009], ["Ga", 0.5012, 0.5018, 0.0001], ["Ga", 0.6701, 0.8346, 0.9978], ["Ga", 0.5047, 0.0064, 0.9999], ["Ga", 0.6667, 0.3376, 0.0004], ["Ga", 0.8356, 0.6675, 0.9973], ["Ga", 0.833, 0.167, 0.0], ["N", 0.1643, 0.6645, 0.0149], ["N", 0.3356, 0.0013, 0.0142], ["N", 0.1687, 0.1696, 0.0137], ["N", 0.3347, 0.5019, 0.0141], ["N", 0.5029, 0.8365, 0.0134], ["N", 0.5008, 0.3365, 0.0147], ["N", 0.668, 0.6677, 0.013], ["N", 0.8319, 0.9996, 0.0142], ["N", 0.6681, 0.172, 0.0145], ["N", 0.8333, 0.5025, 0.0141], ["N", 0.003, 0.8353, 0.0128], ["N", 0.0015, 0.3347, 0.0143], ["Ga", 0.1643, 0.6662, 0.0576], ["Ga", 0.3338, 0.0005, 0.0565], ["Ga", 0.1663, 0.1665, 0.056], ["Ga", 0.3332, 0.4978, 0.0571], ["Ga", 0.5032, 0.8361, 0.0569], ["Ga", 0.5004, 0.3336, 0.0567], ["Ga", 0.6676, 0.6672, 0.0556], ["Ga", 0.8334, 0.0, 0.0561], ["Ga", 0.6676, 0.1681, 0.0565], ["Ga", 0.8328, 0.5007, 0.0563], ["Ga", 0.9996, 0.8337, 0.0556], ["Ga", 0.0, 0.3332, 0.0563], ["N", 0.0, 0.5, 0.0705], ["N", 0.1667, 0.8333, 0.0705], ["N", 0.0, 0.0, 0.0705], ["N", 0.1667, 0.3333, 0.0705], ["N", 0.3333, 0.6667, 0.0705], ["N", 0.3333, 0.1667, 0.0705], ["N", 0.5, 0.5, 0.0705], ["N", 0.6667, 0.8333, 0.0705], ["N", 0.5, 0.0, 0.0705], ["N", 0.6667, 0.3333, 0.0705], ["N", 0.8333, 0.6667, 0.0705], ["N", 0.8333, 0.1667, 0.0705], ["Ga", 0.0, 0.5, 0.1132], ["Ga", 0.1667, 0.8333, 0.1132], ["Ga", 0.0, 0.0, 0.1132], ["Ga", 0.1667, 0.3333, 0.1132], ["Ga", 0.3333, 0.6667, 0.1132], ["Ga", 0.3333, 0.1667, 0.1132], ["Ga", 0.5, 0.5, 0.1132], ["Ga", 0.6667, 0.8333, 0.1132], ["Ga", 0.5, 0.0, 0.1132], ["Ga", 0.6667, 0.3333, 0.1132], ["Ga", 0.8333, 0.6667, 0.1132], ["Ga", 0.8333, 0.1667, 0.1132], ["N", 0.1667, 0.6667, 0.1271], ["N", 0.3333, 1.0, 0.1271], ["N", 0.1667, 0.1667, 0.1271], ["N", 0.3333, 0.5, 0.1271], ["N", 0.5, 0.8333, 0.1271], ["N", 0.5, 0.3333, 0.1271], ["N", 0.6667, 0.6667, 0.1271], ["N", 0.8333, 1.0, 0.1271], ["N", 0.6667, 0.1667, 0.1271], ["N", 0.8333, 0.5, 0.1271], ["N", 0.0, 0.8333, 0.1271], ["N", 1.0, 0.3333, 0.1271], ["Ga", 0.1667, 0.6667, 0.1698], ["Ga", 0.3333, 1.0, 0.1698], ["Ga", 0.1667, 0.1667, 0.1698], ["Ga", 0.3333, 0.5, 0.1698], ["Ga", 0.5, 0.8333, 0.1698], ["Ga", 0.5, 0.3333, 0.1698], ["Ga", 0.6667, 0.6667, 0.1698], ["Ga", 0.8333, 1.0, 0.1698], ["Ga", 0.6667, 0.1667, 0.1698], ["Ga", 0.8333, 0.5, 0.1698], ["Ga", 0.0, 0.8333, 0.1698], ["Ga", 1.0, 0.3333, 0.1698], ["N", 0.0, 0.5, 0.1837], ["N", 0.1667, 0.8333, 0.1837], ["N", 0.0, 0.0, 0.1837], ["N", 0.1667, 0.3333, 0.1837], ["N", 0.3333, 0.6667, 0.1837], ["N", 0.3333, 0.1667, 0.1837], ["N", 0.5, 0.5, 0.1837], ["N", 0.6667, 0.8333, 0.1837], ["N", 0.5, 0.0, 0.1837], ["N", 0.6667, 0.3333, 0.1837], ["N", 0.8333, 0.6667, 0.1837], ["N", 0.8333, 0.1667, 0.1837], ["Ga", 0.0, 0.5, 0.2264], ["Ga", 0.1667, 0.8333, 0.2264], ["Ga", 0.0, 0.0, 0.2264], ["Ga", 0.1667, 0.3333, 0.2264], ["Ga", 0.3333, 0.6667, 0.2264], ["Ga", 0.3333, 0.1667, 0.2264], ["Ga", 0.5, 0.5, 0.2264], ["Ga", 0.6667, 0.8333, 0.2264], ["Ga", 0.5, 0.0, 0.2264], ["Ga", 0.6667, 0.3333, 0.2264], ["Ga", 0.8333, 0.6667, 0.2264], ["Ga", 0.8333, 0.1667, 0.2264], ["N", 0.1667, 0.6667, 0.2403], ["N", 0.3333, 1.0, 0.2403], ["N", 0.1667, 0.1667, 0.2403], ["N", 0.3333, 0.5, 0.2403], ["N", 0.5, 0.8333, 0.2403], ["N", 0.5, 0.3333, 0.2403], ["N", 0.6667, 0.6667, 0.2403], ["N", 0.8333, 1.0, 0.2403], ["N", 0.6667, 0.1667, 0.2403], ["N", 0.8333, 0.5, 0.2403], ["N", 0.0, 0.8333, 0.2403], ["N", 1.0, 0.3333, 0.2403], ["H", 0.3333, 1.0, 0.2626], ["H", 0.1667, 0.1667, 0.2626], ["H", 0.3333, 0.5, 0.2626], ["H", 0.5, 0.8333, 0.2626], ["H", 0.6667, 0.6667, 0.2626], ["H", 0.6667, 0.1667, 0.2626], ["H", 0.8333, 0.5, 0.2626], ["H", 0.0, 0.8333, 0.2626], ["H", 1.0, 0.3333, 0.2626], ["Ti", 0.6568, 0.4961, 0.6702], ["O", 0.6463, 0.0859, 0.7053], ["O", 0.9951, 0.2144, 0.9011], ["O", 0.33, 0.4484, 0.7488], ["Ti", 0.4874, 0.8909, 0.7252], ["O", 0.346, 0.8808, 0.7032], ["O", 0.4202, 0.0691, 0.8559], ["O", 0.3675, 0.1723, 0.9613], ["O", 0.0252, 0.6843, 0.91], ["O", 0.2115, 0.2533, 0.7009], ["Ti", 0.5065, 0.4732, 0.8847], ["Mg", 0.9271, 0.5092, 0.7168], ["O", 0.4079, 0.9792, 0.8037], ["O", 0.1114, 0.7661, 0.8113], ["Ti", 0.5287, 0.0509, 0.8864], ["O", 0.9901, 0.5239, 0.9608], ["Mg", 0.8273, 0.2987, 0.7832], ["O", 0.1204, 0.5482, 0.7082], ["Mg", 0.1983, 0.5169, 0.7422], ["O", 0.6621, 0.3513, 0.9594], ["O", 0.0439, 0.9647, 0.7061], ["O", 0.4623, 0.1741, 0.6991], ["O", 0.6283, 0.4712, 0.9111], ["Mg", 0.502, 0.6829, 0.6697], ["O", 0.296, 0.1343, 0.8049], ["Mg", 0.2449, 0.9714, 0.8313], ["O", 0.5607, 0.9341, 0.845], ["O", 0.2424, 0.6052, 0.9263], ["O", 0.1664, 0.3064, 0.8209], ["O", 0.1646, 0.3423, 0.9596], ["Ti", 0.3567, 0.3306, 0.725], ["O", 0.6467, 0.3627, 0.6487], ["Mg", 0.8406, 0.8391, 0.9426], ["O", 0.7279, 0.4261, 0.7041], ["Ti", 0.6319, 0.4478, 0.7885], ["Ti", 0.3416, 0.0472, 0.7703], ["O", 0.3937, 0.7161, 0.7484], ["O", 0.9925, 0.1351, 0.7452], ["O", 0.0153, 0.4742, 0.8325], ["Ti", 0.056, 0.8588, 0.8929], ["O", 0.7872, 0.1489, 0.6475], ["O", 0.5268, 0.5336, 0.6511], ["O", 0.183, 0.9045, 0.7596], ["Mg", 0.5881, 0.9175, 0.9364], ["O", 0.9182, 0.8929, 0.9017], ["O", 0.3214, 0.659, 0.6543], ["Ti", 0.8421, 0.2261, 0.8886], ["O", 0.8379, 0.6735, 0.9578], ["O", 0.6476, 0.3019, 0.8041], ["O", 0.0162, 0.7001, 0.6939], ["Ti", 0.5781, 0.1279, 0.8265], ["O", 0.8574, 0.5803, 0.7501], ["Mg", 0.4017, 0.8004, 0.8182], ["O", 0.6977, 0.0757, 0.9077], ["O", 0.4958, 0.0729, 0.7487], ["Ti", 0.1237, 0.6601, 0.9393], ["O", 0.8336, 0.3542, 0.9096], ["Ti", 0.1328, 0.4445, 0.8087], ["Ti", 0.825, 0.113, 0.7308], ["Mg", 0.3434, 0.6949, 0.8902], ["O", 0.9409, 0.8841, 0.765], ["O", 0.2526, 0.7264, 0.8547], ["O", 0.5226, 0.4682, 0.7057], ["O", 0.442, 0.883, 0.9055], ["Ti", 0.489, 0.3355, 0.9408], ["O", 0.8548, 0.0876, 0.8551], ["Ti", 0.7306, 0.9798, 0.8294], ["O", 0.2051, 0.8377, 0.6529], ["O", 0.8323, 0.1777, 0.9609], ["O", 0.8707, 0.0742, 0.6924], ["O", 0.8208, 0.655, 0.6514], ["Mg", 0.8153, 0.5142, 0.9329], ["O", 0.6592, 0.8517, 0.6494], ["Mg", 0.3229, 0.1458, 0.8858], ["O", 0.3619, 0.3177, 0.9109], ["Ti", 0.4576, 0.6316, 0.7743], ["O", 0.9539, 0.7178, 0.8583], ["O", 0.73, 0.1162, 0.8055], ["O", 0.9931, 0.9623, 0.6531], ["Ti", 0.0747, 0.6582, 0.8422], ["O", 0.1338, 0.0104, 0.8618], ["O", 0.8058, 0.2708, 0.7409], ["Mg", 0.3526, 0.0024, 0.9414], ["O", 0.4674, 0.4676, 0.9601], ["Mg", 0.3071, 0.4611, 0.9322], ["O", 0.2147, 0.8212, 0.9618], ["O", 0.5059, 0.0059, 0.6516], ["Mg", 0.9932, 0.7434, 0.7752], ["O", 0.0938, 0.2463, 0.6491], ["O", 0.666, 0.8267, 0.9578], ["O", 0.7016, 0.9597, 0.7489], ["Mg", 0.9977, 0.1847, 0.9439], ["O", 0.6843, 0.1984, 0.8596], ["O", 0.0311, 0.5348, 0.6507], ["Ti", 0.1628, 0.6563, 0.6739], ["O", 0.5808, 0.3649, 0.7519], ["O", 0.4294, 0.5758, 0.8944], ["Mg", 0.9954, 0.0676, 0.8764], ["Mg", 0.7501, 0.8387, 0.7738], ["O", 0.6299, 0.6308, 0.7609], ["O", 0.5247, 0.0209, 0.9602], ["Ti", 0.608, 0.2264, 0.722], ["Ti", 0.0762, 0.0256, 0.7438], ["O", 0.9863, 0.0127, 0.9597], ["Ti", 0.9371, 0.7934, 0.6818], ["O", 0.045, 0.4181, 0.7747], ["O", 0.4985, 0.1586, 0.9115], ["O", 0.3998, 0.3181, 0.8563], ["Ti", 0.0531, 0.125, 0.6776], ["O", 0.3043, 0.5955, 0.8021], ["O", 0.7937, 0.6031, 0.8055], ["O", 0.5628, 0.7835, 0.7958], ["O", 0.3129, 0.1172, 0.6506], ["O", 0.8033, 0.8585, 0.821], ["Ti", 0.7979, 0.7017, 0.8377], ["Ti", 0.6977, 0.559, 0.7308], ["Ti", 0.6879, 0.0093, 0.6706], ["O", 0.5578, 0.8269, 0.6991], ["O", 0.2149, 0.9724, 0.911], ["O", 0.4727, 0.4445, 0.8008], ["O", 0.6421, 0.5974, 0.8562], ["Ti", 0.3263, 0.2962, 0.8206], ["Mg", 0.6919, 0.2046, 0.9414], ["O", 0.2808, 0.163, 0.7487], ["Ti", 0.3647, 0.0118, 0.6716], ["O", 0.7714, 0.6989, 0.7028]]}, "definitions": "The barrier for holes is the channel's valence edge less the insulator's, and that for electrons is the insulator's conduction edge less the channel's. By our own rule, the glass's valence edge passes over one filled level for every 20 anions, which in oxides usually puts it 0.2 to 0.7 eV under the highest, and with nitrogen can put it further. Its conduction edge passes over up to as many empty levels that are spread over fewer than ten atoms.", "notes_on_the_results": {"known_limit": "Against 12 measured cases on GaN and SiC, ten of this method's conduction edges were within about 0.8 eV, as often high as low. MgO's was about 3 eV too low, and that of an oxide of Al and Ti 1.5 eV too high. So a change in the barrier for electrons between insulators was no better than predicting none. "}, "run_times": ["r²SCAN and HSE06 on the channel's crystal (4 atoms): 11 s on 16 vCPUs (Intel Xeon).", "melt, quench and vibrations of the glass with PET-MAD, 6 runs (112 atoms): 1,407 to 3,600 s each on 4 vCPUs (AMD EPYC, Intel Xeon).", "r²SCAN relaxation of the glass in the DFT code, 6 runs (112 atoms): 219 to 742 s each on 16 vCPUs (AMD EPYC, Intel Xeon).", "levels of the glass in the DFT code, once with HSE06 and twice with dielectric-dependent PBE0, 6 runs (112 atoms): 302 to 437 s each on 16 vCPUs (AMD EPYC).", "melt and quench of the insulator on the channel with PET-MAD, 10 runs (294 atoms): 836 to 1,898 s each on 16 vCPUs (AMD EPYC, Intel Xeon).", "r²SCAN relaxation of the stack in the DFT code, 10 runs (384 atoms): 339 to 1,080 s each on 16 vCPUs (AMD EPYC, Intel Xeon)."]}